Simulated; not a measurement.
{"formula": "NaVO3", "space_group": "C2/c", "property": "relaxed structure and ground state", "method": {"name": "PBEsol", "program": "dft", "in_general": "The crystal is relaxed with density functional theory in a plane-wave PAW code, using PBEsol, a GGA functional, with spin. DFT starts from a learned potential's guess (PET-MAD or PET-OMat) where that lies near the starting structure, and from the starting structure too where the guess goes far. A few collinear magnetic orders are tried wherever a moment survives, and the relaxation keeps the starting symmetry unless such an order lowers it. All this is at 0 K, for perfectly ordered crystals, without zero-point energy, spin–orbit coupling, a Hubbard U or long-range dispersion forces.", "caveats": ["It was published in Cc, but has C2/c within 0.1 Å."]}, "structure": {"cell": {"a": 10.64, "b": 9.554, "c": 5.892, "beta": 109.84}, "sites": [["Na", "4e", 0, 0.0896, 0.25], ["Na", "4e", 0, 0.7191, 0.25], ["V", "8f", 0.2073, 0.4117, 0.2294], ["O", "8f", 0.1279, 0.0991, 0.6683], ["O", "8f", 0.142, 0.2549, 0.1751], ["O", "8f", 0.1486, 0.4996, 0.4444]], "relaxed_in": "PBEsol", "starting_structure": "a measured one from the Crystallography Open Database", "before_relaxation": {"space_group": "Cc", "cell": {"a": 10.494, "b": 9.434, "c": 5.863, "beta": 108.8}, "sites": [["Na", "4a", 0, 0.088, 0], ["Na", "4a", 0, 0.295, 0.5], ["V", "4a", 0.2076, 0.4102, 0.9887], ["V", "4a", 0.2925, 0.0897, 0.5109], ["O", "4a", 0.127, 0.099, 0.414], ["O", "4a", 0.143, 0.252, 0.933], ["O", "4a", 0.147, 0.494, 0.213], ["O", "4a", 0.352, 0.008, 0.292], ["O", "4a", 0.356, 0.247, 0.574], ["O", "4a", 0.373, 0.399, 0.085]]}}, "values": {"volume_Å3_per_atom": 14.09, "density_g_per_cm3": 2.87, "formation_energy_eV_per_atom": -2.333, "band_gap_eV": 3.25, "least_direct_gap_eV": 3.28, "magnetic_order": "none"}, "measured": ["Measured at an unlisted temperature, in space group Cc: a = 10.494 Å, b = 9.434 Å, c = 5.863 Å and β = 108.80° (Ferroelectrics 9, 49, 1975; COD 1536810). The relaxed volume is 2.5% larger. The relaxed crystal is more symmetric than the measured one: its cell's shape differs by strains of up to 1.3%, and its atoms are displaced by up to 0.13 Å."], "notes_on_the_results": {"notes": ["Relaxed NaVO₃: space group C2/c, 20 atoms in the primitive cell, 14.09 Å³ per atom, 2.87 g/cm³", "The crystal began in space group Cc with 20 atoms in the primitive cell, and ended within 0.03 Å of this higher symmetry.", "Neighbours: Na1 has 6 O (2 at 2.33, 2 at 2.38 and 2 at 2.40 Å) [NaO₆ octahedron, angles 83 to 95°]. Na2 has 6 O (2 at 2.35, 2 at 2.46 and 2 at 2.64 Å). V has 4 O at 1.64 to 1.80 Å [VO₄ tetrahedron, angles 105 to 111°]. O1 has 1 V at 1.65 Å and 3 Na (1 at 2.35, 1 at 2.38 and 1 at 2.40 Å). O2 has 1 V at 1.64 Å and 2 Na at 2.33 and 2.46 Å. O3 has 2 V at 1.79 and 1.80 Å (142° apart) and 1 Na at 2.64 Å. The shortest Na–V distance is 3.19 Å, V–V 3.39 Å and Na–Na 3.41 Å.", "DFT ends in this structure both from the starting structure and from a learned potential's guess.", "Formation energy: −2.333 eV per atom, from bcc Na (space group Im-3m), bcc V (space group Im-3m) and O₂ molecules.", "Magnetism: no moments survive from a start with parallel spins.", "Band gap (PBEsol): 3.25 eV, indirect, from Γ to the zone-boundary point k = (1, 0, 0). The least direct gap is 3.28 eV, at a point near k = (0.16, 0, −0.23). Here k is in the reciprocal axes of the conventional cell."]}, "run_times": {"this_calculation": ["PBEsol single point, 2 runs (20 atoms, 36 k-points, spin-polarised): 14 to 15 s each on 4 vCPUs (AMD EPYC).", "PBEsol relaxation, 2 runs (20 atoms): 13 s (30 k-points, 5 steps) and 22 s (36 k-points, 8 steps) on 4 vCPUs (AMD EPYC).", "PBEsol relaxation (20 atoms, 144 k-points, 2 steps): 9 s on 16 vCPUs (AMD EPYC).", "PBEsol single point with band energies (20 atoms, 36 k-points, bands at 88 k-points): 27 s on 16 vCPUs (Intel Xeon).", "PBEsol single point with band energies (20 atoms, 36 k-points, bands at 34 k-points): 12 s on 4 vCPUs (AMD EPYC).", "Together these used 15 vCPU-minutes."]}}